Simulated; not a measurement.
{"title": "Hydrogen abstraction by a radical, on α-cristobalite SiO₂(101) with 4.9 single silanols per nm²: first SiH₂I₂ binds at O–H and loses I as HI; and in this step the radical OH takes a hydrogen from the grafted group's central atom", "sort": "hydrogen abstraction by a radical", "process": "Steps of this sort occur in a plasma's half-cycle of atomic layer deposition. These molecules and this surface are one of many combinations that were calculated for comparison, and need not be a working process.", "equation": "O–SiH₂I* + OH → O–SiHI* + H₂O", "notation": "A star marks what is bound to the surface. The atoms before a grafted atom count the surface's hydrogens that its ligands have taken, and it may be bonded to more.", "surface": "α-cristobalite SiO₂(101) with 4.9 single silanols per nm², carrying the product of O–H* + SiH₂I₂ → O–SiH₂I* + HI. Its Si atom is bonded to one O of the face's own", "molecules": ["SiH₂I₂, diiodosilane", "OH, hydroxyl radical"], "series": [{"series": "on α-cristobalite SiO₂(101) with 4.9 single silanols per nm²: first SiH₂I₂ binds at O–H and loses I as HI; and in this step the radical R takes a hydrogen from the grafted group's central atom", "what_changes": "the radical R", "here": "OH"}], "method": {"slab": "The slab was cut from the bulk crystal, with two sheets of tetrahedra. Its lowest layers are held at the bulk's places, and their cut bonds are capped with H. Its top was annealed with the learned potential PET-MAD-S 1.6, and r²SCAN+rVV10 then chose among several forms. The cell has r²SCAN+rVV10's own lattice constants. For this record DFT relaxed all but the 40 held atoms of the slab's 115 (Si₃₃H₁₇O₆₄I), in a periodic cell of 12.86 by 12.86 Å at 99° (1.63 nm²) that is 25 Å high. Any DFT that went into making the slab beforehand, as for its lattice constants, was done in our DFT code, another plane-wave PAW code.", "dft": "Plane-wave PAW DFT in VASP 6.6.1, with a cutoff of 500 eV, the Γ point alone, Gaussian smearing of 0.01 eV and a dipole correction. Each gas is one molecule in a box, at the same cutoff. The PAW datasets are VASP's H_GW, I, O_GW_new and Si, whose projectors are applied in real space on slabs. Structures were converged on r²SCAN+rVV10's own forces, to 0.03 eV/Å unless a doubt says otherwise, by our optimiser, in which a learned potential only chooses the next point. Each energy is then a single point from a fresh start, with its total moment held at a whole number. Where a closed shell on a slab had orbitals that polarise easily, or a narrow gap, a start with opposed moments was tried too, and a triplet if that won, if the gap was narrow or, in r²SCAN+rVV10, if one atom had filled and empty levels close together. A molecule with a small gap was tried at other total moments. Other methods began from r²SCAN+rVV10's moments, and on a slab kept an open shell's total. The lowest state is given, and that search can miss a lower one. The values in HSE06-D3(BJ), rev-vdW-DF2 and RPBE are such single points on r²SCAN+rVV10's structures, and not those methods' own minima or saddles. RPBE has no dispersion term, so can put a state that dispersion binds, as it does a large adsorbed molecule, far too high. Short launches in RPBE start each run, seed its spins, and print the charges of r²SCAN+rVV10's orbitals, which they then hold still. Their energies and forces, of which VASP can warn, aren't used.", "search": "The radical was set down by rule at the 2 most open sites, and the path was sought in DFT from there, with no wider search. Each saddle has a negative curvature in DFT, and was followed down on both sides. Another path, or another reaction altogether, may exist.", "clusters": "A value “on a cluster” is the slab's in HSE06-D3(BJ), plus the named method's less HSE06-D3(BJ)'s on H4IO2Si, which is cut from each structure around the reacting atoms, with H on its 1 cut bonds. A gas is its own cluster. Those runs are PySCF's, all-electron and scalar-relativistic (X2C), with density fitting and no counterpoise correction. The functionals are in x2c-TZVPPall with added diffuse functions, and the VV10 and rVV10 terms are evaluated on densities that were converged without them. CCSD(T) is on restricted Hartree–Fock orbitals in x2c-TZVPPall, with a frozen core, and without the empty natural orbitals that MP2 and HSE06 hardly fill. MP2 adds those orbitals and the step to x2c-QZVPPall with diffuse functions, without extrapolating. Whatever the cluster leaves out, such as most of a molecule's binding by dispersion, stays the hybrid's. As a test of the cut, the change from r²SCAN+rVV10 to HSE06-D3(BJ) in the barrier differs by 0.05 eV between cluster and slab, or 21% of that value. In six other cases, ωB97M-V's values on a cluster lay a mean 0.07 eV (6%) from its values on the whole slab in our DFT code, mostly binding more, and 0.19 eV (25%) for one adsorption.", "zero_point_terms": "They are harmonic, from the vibrations of 7 atoms at and around the reacting bonds, with all the others held. Each is for r²SCAN+rVV10's own states, and needn't suit a method whose value is between others. DFT's are from central differences of 0.03 Å, which soften the turning of an X–H, so that a free H₂'s or HF's reads up to about 200i cm⁻¹. "}, "known_errors": ["This sort of step hasn't been checked against measurements. Where 17 of our saddles' energies from the gas were set against experiments, mostly for small molecules on silicon and metals, r²SCAN+rVV10 was off by 0.38 eV on average (70% of their mean size), and too low in 16. On the same structures the error was 0.30 eV (55%) in rev-vdW-DF2, 0.28 eV (51%) in RPBE. These checks, and any counts of repeated searches, are from calculations in our DFT code, another code. On our DFT code's structures for 81 cases, VASP's barriers and energies differed from that code's by a mean 0.016 eV in r²SCAN+rVV10 (1.4% of their mean size), by 0.009 eV or less in HSE06-D3(BJ) and RPBE (under 1%), and by 0.031 eV in rev-vdW-DF2 (3%). In the 38 quickest of 64 cases that were repeated whole, r²SCAN+rVV10's values differed by a median 0.013 eV (1%). But three of those searches ended with another path or site, and had values up to fourfold, or 1.5 eV, apart.", "In our DFT code, a finer k-mesh moved barriers and reaction energies by under 0.01 eV on average (under 1%), and by 0.17 eV at most.", "Energies are electronic ones, extrapolated to no smearing, with no zero-point, thermal or entropy terms and no spin–orbit coupling. They hold for this slab and coverage, and the slab's size wasn't varied for this case."], "doubts": ["Some of these results are doubtful; see the notes after them."], "reacting_bonds": {"site_and_mechanism": "from a SiH₂ bonded to one I and one O", "bonds_to_form": ["O116–H114"], "bonds_to_break": ["Si112–H114"]}, "outcome": "One saddle was found on the path. The path's largest rise is from the path's end to the products apart.", "values": [{"quantity": "barrier", "definition": "The energy of the saddle less that of the path's start.", "eV": {"r²SCAN+rVV10": 0.22, "CCSD(T) on a cluster": 0.18, "HSE06-D3(BJ)": 0.17, "rev-vdW-DF2": 0.21, "RPBE": 0.12, "ωB97M-V on a cluster": 0.18}, "agreement": "The slab's 3 methods with dispersion span 0.05 eV, or 23% of r²SCAN+rVV10's value.", "zero_point_term_to_add_eV": {"r²SCAN+rVV10": -0.04}}, {"quantity": "saddle's energy from the gas", "definition": "The energy of the saddle less that of the reactants apart. It's negative where the saddle lies below the gas's level.", "eV": {"r²SCAN+rVV10": -0.19, "CCSD(T) on a cluster": -0.15, "HSE06-D3(BJ)": -0.16, "rev-vdW-DF2": -0.26, "RPBE": -0.08, "ωB97M-V on a cluster": -0.15}, "agreement": "The slab's 3 methods with dispersion agree on the sign, and span 0.10 eV, or 53% of r²SCAN+rVV10's value. RPBE, without dispersion, has the same sign as r²SCAN+rVV10.", "zero_point_term_to_add_eV": {"r²SCAN+rVV10": 0.03}}, {"quantity": "reverse barrier", "definition": "The energy of the saddle less that of the path's end.", "eV": {"r²SCAN+rVV10": 1.66, "CCSD(T) on a cluster": 1.59, "HSE06-D3(BJ)": 1.72, "rev-vdW-DF2": 1.77, "RPBE": 1.62, "ωB97M-V on a cluster": 1.58}, "agreement": "The slab's 3 methods with dispersion span 0.11 eV, or 7% of r²SCAN+rVV10's value.", "zero_point_term_to_add_eV": {"r²SCAN+rVV10": -0.15}}, {"quantity": "largest rise", "definition": "Each method's own largest rise from one state to a later one, between the reactants and the products, among the states that it calculated. In r²SCAN+rVV10 it's from the path's end to the products apart.", "eV": {"r²SCAN+rVV10": 0.55, "CCSD(T) on a cluster": 0.5, "HSE06-D3(BJ)": 0.53, "rev-vdW-DF2": 0.51, "RPBE": 0.22, "ωB97M-V on a cluster": 0.5}, "agreement": "The slab's 3 methods with dispersion span 0.04 eV, or 7% of r²SCAN+rVV10's value.", "zero_point_term_to_add_eV": {"r²SCAN+rVV10": -0.09}}, {"quantity": "adsorption energy", "definition": "The energy of the path's start less that of the reactants apart. It's negative where the gas binds, before it reacts. That state is only where the aimed path led, and no other place was searched.", "eV": {"r²SCAN+rVV10": -0.42, "CCSD(T) on a cluster": -0.33, "HSE06-D3(BJ)": -0.34, "rev-vdW-DF2": -0.47, "RPBE": -0.2, "ωB97M-V on a cluster": -0.33}, "agreement": "The slab's 3 methods with dispersion agree on the sign, and span 0.13 eV, or 31% of r²SCAN+rVV10's value. RPBE, without dispersion, has the same sign as r²SCAN+rVV10.", "zero_point_term_to_add_eV": {"r²SCAN+rVV10": 0.07}}, {"quantity": "reaction energy", "definition": "The energy of the products apart less that of the reactants apart. It's negative where the step releases energy. The surface after was relaxed from this path's end, and may not be in its lowest form.", "eV": {"r²SCAN+rVV10": -1.3, "CCSD(T) on a cluster": -1.23, "HSE06-D3(BJ)": -1.35, "rev-vdW-DF2": -1.51, "RPBE": -1.49, "ωB97M-V on a cluster": -1.23}, "agreement": "The slab's 3 methods with dispersion agree on the sign, and span 0.21 eV, or 16% of r²SCAN+rVV10's value. RPBE, without dispersion, has the same sign as r²SCAN+rVV10.", "zero_point_term_to_add_eV": {"r²SCAN+rVV10": 0.08}}, {"quantity": "reaction energy to the lowest product found", "definition": "The same equation's energy, to the lowest product of a separate search over sites and conformers, which was built by rule and relaxed by DFT. No path to that product was calculated. This case's series take this value. Its route or site, before it relaxed: from a SiH₂ bonded to one I and one O. In it Si112 is bonded to H114, O105 and I115.", "eV": {"r²SCAN+rVV10": -1.35, "HSE06-D3(BJ)": -1.39, "rev-vdW-DF2": -1.57, "RPBE": -1.51}, "agreement": "The slab's 3 methods with dispersion agree on the sign, and span 0.22 eV, or 16% of r²SCAN+rVV10's value. RPBE, without dispersion, has the same sign as r²SCAN+rVV10."}, {"quantity": "reaction energy before anything leaves", "definition": "The energy of the path's end less that of the reactants apart.", "eV": {"r²SCAN+rVV10": -1.86, "CCSD(T) on a cluster": -1.74, "HSE06-D3(BJ)": -1.88, "rev-vdW-DF2": -2.02, "RPBE": -1.7, "ωB97M-V on a cluster": -1.73}, "agreement": "The slab's 3 methods with dispersion agree on the sign, and span 0.16 eV, or 9% of r²SCAN+rVV10's value. RPBE, without dispersion, has the same sign as r²SCAN+rVV10.", "zero_point_term_to_add_eV": {"r²SCAN+rVV10": 0.18}}, {"quantity": "desorption energy of what leaves", "definition": "The energy of the products apart less that of the path's end. It includes the surface's relaxation afterwards, and no barrier to it was searched for.", "eV": {"r²SCAN+rVV10": 0.55, "CCSD(T) on a cluster": 0.5, "HSE06-D3(BJ)": 0.53, "rev-vdW-DF2": 0.51, "RPBE": 0.22, "ωB97M-V on a cluster": 0.5}, "agreement": "The slab's 3 methods with dispersion agree on the sign, and span 0.04 eV, or 7% of r²SCAN+rVV10's value. RPBE, without dispersion, has the same sign as r²SCAN+rVV10.", "zero_point_term_to_add_eV": {"r²SCAN+rVV10": -0.09}}], "rate_constants": {"about": "log₁₀ of rates in s⁻¹ over one saddle at one site, by harmonic transition-state theory. Each takes its method's energies, and r²SCAN+rVV10's quantum vibrations of the atoms that the zero-point terms cover, with those under 50 cm⁻¹ raised to that. The spread is that of the methods with dispersion. It isn't the whole error, since tunnelling, other paths, anharmonic motion and the other atoms' entropy are left out. None is given where a barrier is too low for the theory, or from a molecule that the method binds by under 3kT. They haven't been checked against measurements, and aren't rates of growth or etching.", "tables": [{"of": "From the gas over the saddle. It's for a free site and an ideal gas at 1 Torr, and holds while adsorbed molecules mostly desorb again. None is given where they would mostly fill the site.", "rates": [{"celsius": 200, "log10_per_second": {"r²SCAN+rVV10": null, "CCSD(T) on a cluster": 4.9, "HSE06-D3(BJ)": 5.1, "rev-vdW-DF2": null, "RPBE": 4.2, "ωB97M-V on a cluster": 5.0}}, {"celsius": 300, "log10_per_second": {"r²SCAN+rVV10": null, "CCSD(T) on a cluster": 4.8, "HSE06-D3(BJ)": 4.9, "rev-vdW-DF2": null, "RPBE": 4.2, "ωB97M-V on a cluster": 4.8}}, {"celsius": 400, "log10_per_second": {"r²SCAN+rVV10": null, "CCSD(T) on a cluster": 4.7, "HSE06-D3(BJ)": 4.8, "rev-vdW-DF2": null, "RPBE": 4.2, "ωB97M-V on a cluster": 4.7}}]}, {"of": "From the path's start over the saddle. The molecule can desorb instead, so this doesn't rank gases by how readily they react. Another stretch of the step rises by more than this barrier, so the whole step can be slower.", "rates": [{"celsius": 100, "log10_per_second": {"r²SCAN+rVV10": 10.4, "CCSD(T) on a cluster": 11.0, "HSE06-D3(BJ)": 11.1, "rev-vdW-DF2": 10.5, "RPBE": 11.9, "ωB97M-V on a cluster": 11.0}, "spread_in_decades": 0.7}, {"celsius": 200, "log10_per_second": {"r²SCAN+rVV10": 11.0, "CCSD(T) on a cluster": 11.5, "HSE06-D3(BJ)": 11.6, "rev-vdW-DF2": 11.1, "RPBE": null, "ωB97M-V on a cluster": 11.5}, "spread_in_decades": 0.6}, {"celsius": 300, "log10_per_second": {"r²SCAN+rVV10": 11.4, "CCSD(T) on a cluster": 11.8, "HSE06-D3(BJ)": 11.9, "rev-vdW-DF2": 11.5, "RPBE": null, "ωB97M-V on a cluster": 11.8}, "spread_in_decades": 0.5}, {"celsius": 400, "log10_per_second": {"r²SCAN+rVV10": 11.7, "CCSD(T) on a cluster": 12.0, "HSE06-D3(BJ)": 12.1, "rev-vdW-DF2": 11.8, "RPBE": null, "ωB97M-V on a cluster": 12.0}, "spread_in_decades": 0.4}]}, {"of": "Backwards from the path's end over the saddle. The molecule can desorb instead, so this doesn't rank gases by how readily they react.", "rates": [{"celsius": 100, "log10_per_second": {"r²SCAN+rVV10": -7.6, "CCSD(T) on a cluster": -6.6, "HSE06-D3(BJ)": -8.3, "rev-vdW-DF2": -9.0, "RPBE": -7.0, "ωB97M-V on a cluster": -6.5}, "spread_in_decades": 2.5}, {"celsius": 200, "log10_per_second": {"r²SCAN+rVV10": -3.2, "CCSD(T) on a cluster": -2.4, "HSE06-D3(BJ)": -3.8, "rev-vdW-DF2": -4.3, "RPBE": null, "ωB97M-V on a cluster": -2.3}, "spread_in_decades": 2.0}, {"celsius": 300, "log10_per_second": {"r²SCAN+rVV10": -0.3, "CCSD(T) on a cluster": 0.3, "HSE06-D3(BJ)": -0.8, "rev-vdW-DF2": -1.2, "RPBE": null, "ωB97M-V on a cluster": 0.4}, "spread_in_decades": 1.6}, {"celsius": 400, "log10_per_second": {"r²SCAN+rVV10": 1.7, "CCSD(T) on a cluster": 2.3, "HSE06-D3(BJ)": 1.3, "rev-vdW-DF2": 1.0, "RPBE": null, "ωB97M-V on a cluster": 2.3}, "spread_in_decades": 1.3}]}]}, "notes": ["HSE06-D3(BJ)'s exact exchange is on VASP's coarser grid (PRECFOCK = Fast). "], "states": {"about": "All of these are r²SCAN+rVV10's, unless a key names another method. An atom's number is its place in the cell, and a bonded neighbour is any atom within about 1.3 times the sum of the covalent radii, which at a saddle can be a mere contact. Energies count from the surface before the step, with any arriving gas far away. An imaginary wavenumber is from DFT's curvature along a direction that the optimiser's model gave, so its size is roughly a lower limit. Stiff vibrations are the harmonic ones above 1300 cm⁻¹, of the atoms around the reacting bonds alone. An atom's moment is that within its Voronoi cell. A slab's gap and edges are those of the whole thin slab at its k-points, surface states and underside included, so they aren't the material's own. Where a molecule has no bound empty level, its LUMO is a state of its box. The dipole is the whole cell's, and is positive where its positive end is on top. Bader's charges are from VASP's smooth valence density, in basins that critic2 found, and in tests lay up to 0.23 e from those of our DFT code (about 6% of Si's, and 10% of H's). ", "in_order": [{"state": "the surface before the step", "is": "a minimum", "lengths_Å": {"Si112–H114": 1.47}, "stiff_vibrations_per_cm": [2262, 2278], "bonded_neighbours_Å": {"Si112": "H113 1.47, H114 1.47, O105 1.61, I115 2.47", "H114": "Si112 1.47"}, "bader_charges_e": {"Si112": 2.68, "H114": -0.62}, "gap_eV": {"r²SCAN+rVV10": 5.65, "HSE06-D3(BJ)": 6.28}, "band_edges_from_the_vacuum_eV": {"r²SCAN+rVV10": {"highest_filled": -7.12, "lowest_empty": -1.46}, "HSE06-D3(BJ)": {"highest_filled": -7.59, "lowest_empty": -1.31}}, "dipole_e_Å": 0.01}, {"state": "the arriving gas", "is": "a molecule of HO", "stiff_vibrations_per_cm": [3693], "bonded_neighbours_Å": {"O116": "H117 0.97"}, "bader_charges_e": {"O116": -0.61}, "moments_muB": {"molecule": 1.0, "O116": 0.95}, "homo_lumo_gap_eV": {"r²SCAN+rVV10": 2.33, "HSE06-D3(BJ)": 4.09}}, {"state": "the path's start", "is": "a minimum", "energy_eV": -0.42, "lengths_Å": {"O116–H114": 3.22, "Si112–H114": 1.48}, "stiff_vibrations_per_cm": [2243, 2287, 3708], "bonded_neighbours_Å": {"Si112": "H113 1.47, H114 1.48, O105 1.61, I115 2.47", "H114": "Si112 1.48", "O116": "H117 0.97"}, "bader_charges_e": {"Si112": 2.68, "H114": -0.63, "O116": -0.69, "sum over the atoms from the gas": -0.05}, "moments_muB": {"cell": 1.0, "O116": 0.88}, "gap_eV": {"r²SCAN+rVV10": 1.54, "HSE06-D3(BJ)": 2.63}, "dipole_e_Å": 0.1}, {"state": "the saddle", "is": "a saddle", "energy_eV": -0.19, "lengths_Å": {"O116–H114": 2.67, "Si112–H114": 1.48}, "angles_deg": {"Si112–H114–O116": 133}, "stiff_vibrations_per_cm": [2185, 2293, 3669], "bonded_neighbours_Å": {"Si112": "H113 1.47, H114 1.48, O105 1.61, I115 2.47", "H114": "Si112 1.48", "O116": "H117 0.98"}, "bader_charges_e": {"Si112": 2.68, "H114": -0.62, "O116": -0.63}, "moments_muB": {"cell": 1.0, "O116": 0.92}, "gap_eV": {"r²SCAN+rVV10": 0.82, "HSE06-D3(BJ)": 1.85}, "dipole_e_Å": 0.25}, {"state": "the path's end", "is": "a minimum", "energy_eV": -1.86, "lengths_Å": {"O116–H114": 0.98, "Si112–H114": 4.04}, "stiff_vibrations_per_cm": [1631, 2158, 3493, 3784], "bonded_neighbours_Å": {"Si112": "H113 1.49, O105 1.61, I115 2.47", "H114": "O116 0.98", "O116": "H117 0.96, H114 0.98"}, "bader_charges_e": {"Si112": 1.97, "H114": 0.67, "O116": -1.29}, "moments_muB": {"cell": 1.0, "Si112": 0.6, "H113": 0.11}, "gap_eV": {"r²SCAN+rVV10": 2.27, "HSE06-D3(BJ)": 2.72}, "dipole_e_Å": 0.13}, {"state": "the surface after the step", "is": "a minimum", "stiff_vibrations_per_cm": [2143], "bonded_neighbours_Å": {"Si112": "H113 1.49, O105 1.61, I115 2.47"}, "bader_charges_e": {"Si112": 1.97}, "moments_muB": {"cell": 1.0, "Si112": 0.68, "H113": 0.12, "I115": 0.11}, "gap_eV": {"r²SCAN+rVV10": 2.32, "HSE06-D3(BJ)": 2.78}, "band_edges_from_the_vacuum_eV": {"r²SCAN+rVV10": {"highest_filled": -5.73, "lowest_empty": -3.41}, "HSE06-D3(BJ)": {"highest_filled": -6.13, "lowest_empty": -3.34}}, "dipole_e_Å": 0.03}, {"state": "the leaving gas", "is": "a molecule of H₂O", "lengths_Å": {"O116–H114": 0.96}, "stiff_vibrations_per_cm": [1636, 3780, 3883], "bonded_neighbours_Å": {"H114": "O116 0.96", "O116": "H114 0.96, H117 0.96"}, "bader_charges_e": {"H114": 0.62, "O116": -1.24}, "homo_lumo_gap_eV": {"r²SCAN+rVV10": 7.2, "HSE06-D3(BJ)": 7.95}}]}, "structures": {"about": "Positions in Å of the reacting groups and the atoms that hold them, with the vacuum along +z. The slab is periodic in its plane, so two bonded atoms may be printed a cell apart. The minima and saddles are r²SCAN+rVV10's.", "the path's start": "O105 4.98 11.58 14.23; Si112 4.22 10.98 15.51; H113 3.21 9.96 15.18; H114 5.22 10.47 16.47; I115 3.04 12.81 16.67; O116 6.87 7.82 15.68; H117 7.27 8.67 15.93", "the saddle": "O105 4.98 11.55 14.22; Si112 4.25 10.71 15.39; H113 3.20 9.79 14.93; H114 5.27 10.03 16.21; I115 3.12 12.32 16.88; O116 6.29 7.56 16.18; H117 5.60 7.64 16.87", "the path's end": "O105 4.95 11.59 14.21; Si112 4.34 11.22 15.66; H113 3.36 10.11 15.56; H114 7.37 8.57 15.35; I115 3.19 13.18 16.63; O116 6.50 8.51 15.80; H117 6.43 9.31 16.34"}, "notes_on_the_results": {"doubts": ["Another proposed path, which might be lower, came to nothing in DFT. A fragment took another site first.", "At the saddle none of the step's own bonds is clearly forming or breaking: each is either well beyond a bond's length or little changed by the unstable mode, in which O116 moves most. So it's either a very loose saddle or that of another motion on the way, such as a group's turning. Values that rest on it are this path's, and a better path may lie lower.", "The radical takes a hydrogen bond from a surface OH at the path's start and at its top saddle. "]}, "run_times": ["search for the lowest product with the learned potential PET-MAD and D3(BJ), 2 runs (117 atoms): 387 to 468 s each on 16 vCPUs (AMD EPYC, Intel Xeon).", "first guesses at the step's saddles with the learned potential PET-MAD and D3(BJ) (117 atoms): 406 s on 16 vCPUs (AMD EPYC).", "relaxations with a learned potential, and not DFT (115 atoms): 37 s on one shared H100.", "checks of the proposed structures with the learned potential PET-MAD and D3(BJ) (117 atoms): 46 s on 8 vCPUs (AMD EPYC).", "single points of a molecule or a capped cluster in HSE06-D3(BJ), ωB97M-V, r²SCAN+rVV10, in a triple-zeta basis, in PySCF, 7 runs (2 to 8 atoms): 10 to 121 s each on 8 vCPUs (AMD EPYC, Intel Xeon).", "CCSD(T) of a molecule or a capped cluster in a triple-zeta basis, with MP2 in a quadruple-zeta one, in PySCF, 3 runs (2 to 6 atoms): 6 to 33 s each on 8 vCPUs (AMD EPYC, Intel Xeon).", "CCSD(T) of a molecule or a capped cluster in a triple-zeta basis, with MP2 in a quadruple-zeta one, in PySCF, 4 runs (5 to 8 atoms): 74 to 305 s each on 16 vCPUs (AMD EPYC, Intel Xeon)."]}